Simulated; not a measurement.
{"formula": "CeRu4P12", "space_group": "Im-3", "property": "relaxed structure and ground state", "method": {"name": "r²SCAN-L", "program": "VASP 6.6.1", "in_general": "The crystal is relaxed with density functional theory in VASP, a plane-wave PAW code, using r²SCAN-L, a meta-GGA functional that takes the density's Laplacian in place of the orbitals' kinetic energy, with spin. DFT starts from a learned potential's guess (PET-MAD or PET-OMat) where that lies near the starting structure, and from the starting structure too where the guess goes far. A few collinear magnetic orders are tried wherever a moment survives, and the relaxation keeps the starting symmetry unless such an order lowers it. All this is at 0 K, for perfectly ordered crystals, without zero-point energy, spin–orbit coupling, a Hubbard U or long-range dispersion forces. VASP gives the energies, forces and stresses, and our own optimiser moves the atoms and the cell, with the stress corrected for the finite cutoff. With moments it converges badly in VASP at these settings. In our tests on 16 small magnets a tenth of its runs failed, and only four crystals had a result after four or more hours on 16 CPUs. Four elements that it doesn't take here converged in it to energies that seem too low by over 0.1 eV per atom, and a compound could do the same.", "caveats": ["In our tests this functional took one or more elements, which it isn't run on, to energies that seem too low by over 0.1 eV per atom. A compound could do the same."]}, "structure": {"cell": {"a": 8.093}, "sites": [["Ce", "2a", 0, 0, 0], ["Ru", "8c", 0.25, 0.25, 0.25], ["P", "24g", 0, 0.1429, 0.3564]], "relaxed_in": "r²SCAN-L", "starting_structure": "a calculated one from the Materials Project", "before_relaxation": {"space_group": "Im-3", "cell": {"a": 8.055}, "sites": [["Ce", "2a", 0, 0, 0], ["Ru", "8c", 0.25, 0.25, 0.25], ["P", "24g", 0, 0.1433, 0.3565]]}}, "values": {"volume_Å3_per_atom": 15.59, "density_g_per_cm3": 5.74, "formation_energy_eV_per_atom": -0.695, "band_gap_eV": 0.25, "least_direct_gap_eV": 0.25, "magnetic_order": "none"}, "notes_on_the_results": {"notes": ["Relaxed CeRu₄P₁₂: space group Im-3, 17 atoms in the primitive cell, 15.59 Å³ per atom, 5.74 g/cm³", "Neighbours: Ce has 12 P at 3.11 Å and 8 Ru at 3.50 Å. Ru has 6 P at 2.36 Å and 2 Ce at 3.50 Å [RuP₆ octahedron, angles 82 to 98°]. P has 2 P at 2.31 and 2.32 Å, 2 Ru at 2.36 Å and 1 Ce at 3.11 Å.", "Formation energy: −0.695 eV per atom, from fcc Ce (space group Fm-3m), hcp Ru (space group P6_3/mmc) and black P (space group Cmce; measured enthalpies usually start from red P or else from white P, which lies higher).", "Ce's 4f electrons are in the valence. Functionals often place such levels poorly, and we haven't tested r²SCAN-L on them.", "Magnetism: no moments survive from a start with parallel spins.", "Band gap (r²SCAN-L): 0.25 eV, direct, at Γ."]}, "run_times": {"this_calculation": ["VASP, r²SCAN-L single point, 3 runs (17 atoms): from 8.4 min (5×5×5 k-mesh) to 34 min (128 k-points) on 4 vCPUs (AMD EPYC), summing to 68 min.", "The learned potential PET-OMat, finite-difference Hessian to precondition DFT's relaxation (17 atoms): 10 s on 4 vCPUs (AMD EPYC).", "VASP, r²SCAN-L relaxation (17 atoms, 32 k-points, 3 steps): 4.4 min on 16 vCPUs (Intel Xeon).", "VASP, r²SCAN-L single point with band energies (17 atoms, 5×5×5 k-mesh, bands at 37 k-points): 6.5 min on 16 vCPUs (AMD EPYC).", "Together these used 7.4 vCPU-hours."]}}